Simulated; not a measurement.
{"formula": "KAg(NO3)2", "space_group": "P2_1/c", "property": "electric field gradients and quadrupole couplings", "method": {"name": "r²SCAN", "program": "dft", "known_error": "In our tests on 74 crystals, 83 quadrupole couplings of various elements lay typically 10% from the measured ones, and within 25% four times in five, though small ones can be far off."}, "notes": ["The gradients are for atoms at rest. Vzz is the tensor's principal value of largest size. A coupling is the size of eQVzz/h, for the isotope's tabulated quadrupole moment Q (Stone, IAEA, INDC(NDS)-0833, 2021). A site's number counts its element's sites in the structure's order.", "The remaining notes are on the crystal's structure and ground state.", "r²SCAN puts Cu's and Ag's filled d levels too high, so such a compound's gap is typically 0.8 to 1.5 eV too narrow, and can close."], "caution": "Some of these results are doubtful; see the notes after them.", "values": {"sites": {"K": {"Vzz_1e21_V_per_m2": 1.24, "asymmetry": 0.55, "isotope": "39K", "quadrupole_coupling_size_MHz": 1.8, "highest_NQR_line_MHz": 0.945}, "Ag": {"Vzz_1e21_V_per_m2": -5.4, "asymmetry": 0.92}, "N1": {"Vzz_1e21_V_per_m2": -0.74, "asymmetry": 0.45, "Vzz_axis": "at 84° to its shortest bond (to O)", "isotope": "14N", "quadrupole_coupling_size_MHz": 0.367, "highest_NQR_line_MHz": 0.316}, "N2": {"Vzz_1e21_V_per_m2": -0.58, "asymmetry": 0.97, "isotope": "14N", "quadrupole_coupling_size_MHz": 0.285, "highest_NQR_line_MHz": 0.283}, "O1": {"Vzz_1e21_V_per_m2": 21.3, "asymmetry": 0.97, "isotope": "17O", "quadrupole_coupling_size_MHz": 13.2, "highest_NQR_line_MHz": 3.51}, "O2": {"Vzz_1e21_V_per_m2": 21.9, "asymmetry": 0.66, "isotope": "17O", "quadrupole_coupling_size_MHz": 13.5, "highest_NQR_line_MHz": 3.79}, "O3": {"Vzz_1e21_V_per_m2": 21.7, "asymmetry": 0.84, "isotope": "17O", "quadrupole_coupling_size_MHz": 13.4, "highest_NQR_line_MHz": 3.64}, "O4": {"Vzz_1e21_V_per_m2": 21.2, "asymmetry": 0.92, "isotope": "17O", "quadrupole_coupling_size_MHz": 13.1, "highest_NQR_line_MHz": 3.52}, "O5": {"Vzz_1e21_V_per_m2": 21.3, "asymmetry": 0.88, "isotope": "17O", "quadrupole_coupling_size_MHz": 13.2, "highest_NQR_line_MHz": 3.56}, "O6": {"Vzz_1e21_V_per_m2": 21.7, "asymmetry": 0.64, "isotope": "17O", "quadrupole_coupling_size_MHz": 13.4, "highest_NQR_line_MHz": 3.77}}}, "structure": {"cell": {"a": 8.128, "b": 4.94, "c": 13.762, "beta": 96.55}, "sites": [["K", "4e", 0.2388, 0.0482, 0.4362], ["Ag", "4e", 0.3002, 0.5829, 0.2203], ["N", "4e", 0.0569, 0.1385, 0.165], ["N", "4e", 0.4368, 0.0454, 0.1003], ["O", "4e", 0.0787, 0.5219, 0.3531], ["O", "4e", 0.0795, 0.1362, 0.6244], ["O", "4e", 0.1711, 0.0407, 0.2234], ["O", "4e", 0.3249, 0.534, 0.5379], ["O", "4e", 0.4749, 0.2096, 0.6075], ["O", "4e", 0.4871, 0.1244, 0.8414]], "relaxed_in": "r²SCAN", "starting_structure": "a measured one from the Crystallography Open Database"}, "ground_state": {"method": "r²SCAN", "program": "dft", "energy_above_hull_meV_per_atom": 0, "magnetic_order": "none"}, "notes_on_the_results": {"notes": ["By Löwdin's projections, N1's p orbital along the axis of Vzz holds 1.15 electrons, and the two across it 0.98 each on average; N2's p orbital along the axis of Vzz holds 1.15 electrons, and the two across it 0.98 each on average. These counts move charge from anions to cations, so they compare only between sites with like neighbours, and to about 0.03 electron. In our tests an imbalance of under 0.2 electron followed the gradient poorly.", "Where the asymmetry is near 1, Vzz's sign and axis say little."]}, "run_times": {"this_property": ["r²SCAN single point with electric field gradients (40 atoms, 80 k-points): 16 s on 16 vCPUs (AMD EPYC).", "r²SCAN single point (40 atoms, 80 k-points): 29 s on 16 vCPUs (AMD EPYC).", "Together these used 12 vCPU-minutes."]}}